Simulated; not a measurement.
{"formula": "Ni5RhGe2", "space_group": "Pbam", "property": "electric field gradients and quadrupole couplings", "method": {"name": "r²SCAN", "program": "our DFT code", "known_error": "In our tests on 74 crystals, none a known magnet or with a U, 83 quadrupole couplings lay typically 10% from the measured ones, but small ones can be far off, and in four salts with nearly degenerate d orbitals Fe's Mössbauer splittings were mostly 1.6 to 3 times too large."}, "notes": ["The gradients are for atoms at rest. Vzz is the tensor's principal value of largest size. A coupling is the size of eQVzz/h, for the isotope's tabulated quadrupole moment Q (Stone, IAEA, INDC(NDS)-0833, 2021). A site's number counts its element's sites in the structure's order.", "The gradients are those of the magnetic state, whose order, uneven filling of the orbitals or slight distortion can give a site a gradient or an asymmetry that the structure's symmetry forbids. Where it makes a site's atoms differ, the largest is given. An NQR line leaves out the hyperfine field of that order, which would split it."], "caution": "Some of these results are doubtful; see the notes after them.", "values": {"sites": {"Ni1": {"Vzz_1e21_V_per_m2": -3.54, "asymmetry": 0.27, "isotope": "61Ni", "quadrupole_coupling_size_MHz": 13.9, "highest_NQR_line_MHz": 7.02}, "Ni2": {"Vzz_1e21_V_per_m2": -3.34, "asymmetry": 0.08, "isotope": "61Ni", "quadrupole_coupling_size_MHz": 13.1, "highest_NQR_line_MHz": 6.54}, "Ni3": {"Vzz_1e21_V_per_m2": -3.4, "asymmetry": 0.34, "isotope": "61Ni", "quadrupole_coupling_size_MHz": 13.3, "highest_NQR_line_MHz": 6.79}, "Rh": {"Vzz_1e21_V_per_m2": -9.63, "asymmetry": 0.24}, "Ge": {"Vzz_1e21_V_per_m2": 2.65, "asymmetry": 0.37, "Vzz_axis": "at 46° to its shortest bond (to Ni)", "isotope": "73Ge", "quadrupole_coupling_size_MHz": 12.6, "highest_NQR_line_MHz": 2.07}}}, "structure": {"cell": {"a": 5.115, "b": 10.182, "c": 3.559}, "sites": [["Ni", "2a", 0, 0, 0], ["Ni", "4g", 0.0143, 0.2461, 0], ["Ni", "4h", 0.2359, 0.869, 0.5], ["Rh", "2c", 0, 0.5, 0], ["Ge", "4h", 0.2511, 0.1259, 0.5]], "relaxed_in": "r²SCAN", "starting_structure": "a calculated one from the Alexandria database"}, "ground_state": {"method": "r²SCAN", "program": "our DFT code", "energy_above_hull_meV_per_atom": 37, "magnetic_order": "ferromagnetic"}, "notes_on_the_results": {"notes": ["By Löwdin's projections, Ge's p orbital along the axis of Vzz holds 1.02 electrons, and the two across it 1.01 each on average. These counts move charge from anions to cations, so they compare only between sites with like neighbours, and to about 0.03 electron. In our tests an imbalance of under 0.2 electron followed the gradient poorly.", "The gradient at Ni1, Ni2 and Ni3 is less sure than the known error says. In our repeats of gradients over 0.3 × 10²¹ V/m² that passed our other checks, our DFT code's and VASP's sizes differed by over a quarter at 17 of 48 sites of Ni and 12 of 44 of Ir, against 4% of all others.", "At Ni1, Ni2, Ni3 and Rh, a coarser mesh of k-points may change the gradient by up to a quarter, or by 0.04 × 10²¹ V/m² where it is small.", "The remaining notes are on the crystal's structure and ground state.", "DFT often gives a metal weak moments that the real one lacks, so this one's may not be real."]}, "run_times": {"this_property": ["Our DFT code, r²SCAN single point with electric field gradients, 2 runs (16 atoms, spin-polarised): 59 s (480 k-points) and 95 s (1,000 k-points) on 16 vCPUs (AMD EPYC).", "Our DFT code, r²SCAN single point (16 atoms, 480 k-points, spin-polarised): 73 s on 16 vCPUs (AMD EPYC).", "Together these used 61 vCPU-minutes."]}}